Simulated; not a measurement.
{"material": "amorphous Ge₄₉Sb₁₈Se₃₃", "nominal_atomic_percent": {"Ge": 49.0, "Sb": 18.0, "Se": 33.0}, "how_its_cells_were_made": "A learned potential (a NEP) cooled 6 melts of about 100 atoms (starting temperature 1200 K) at 0.7 K/ps, under 0.3 GPa, and another, PET-MAD, annealed them. VASP, in r²SCAN+rVV10 without spin, then relaxed each glass's atoms and volume at 0 K. The melts were cooled under a load, which was chosen to bring six trial glasses near their measured densities. So fast a quench leaves more disorder than a real glass has, and the composition may really crystallise or unmix.", "cell": "Number 5 of 6. One cell's values scatter about the glass's.", "atoms_in_the_cell": {"Ge": 49, "Sb": 18, "Se": 33}, "structure": {"method": "A learned potential's quench, last relaxed in r²SCAN+rVV10 by our DFT code.", "cubic_cell_side_angstrom": 13.853, "positions_angstrom": {"Ge": [[11.28, 10.62, 9.89], [2.13, 9.93, 8.96], [6.04, 11.52, 9.19], [12.29, 4.29, 9.24], [13.41, 13.56, 9.25], [0.47, 4.06, 7.87], [5.37, 8.1, 12.24], [4.53, 9.65, 8.62], [2.76, 4.47, 4.73], [10.4, 2.6, 9.11], [11.08, 5.95, 3.78], [12.97, 1.33, 11.39], [12.82, 11.85, 11.56], [9.49, 0.2, 9.56], [7.57, 0.87, 5.78], [8.66, 11.87, 4.07], [3.98, 2.32, 4.9], [3.54, 12.64, 6.92], [5.13, 13.84, 9.14], [8.53, 1.41, 2.14], [7.2, 0.49, 13.05], [3.31, 6.01, 10.22], [4.79, 2.94, 11.71], [8.06, 4.62, 8.28], [7.97, 7.88, 4.99], [1.84, 6.13, 8.25], [2.67, 1.07, 6.55], [6.85, 10.98, 6.88], [0.35, 9.79, 12.16], [6.37, 2.24, 3.9], [13.05, 6.09, 2.31], [10.86, 12.32, 13.13], [7.61, 11.13, 11.04], [11.82, 4.33, 13.52], [0.43, 1.02, 5.55], [0.55, 12.89, 4.09], [9.62, 3.92, 3.47], [8.88, 13.09, 11.8], [4.2, 3.81, 9.55], [4.54, 13.32, 1.58], [3.25, 1.14, 2.82], [2.33, 2.52, 8.52], [0.31, 4.3, 5.4], [0.52, 8.11, 8.85], [3.37, 9.28, 1.34], [5.18, 0.52, 11.66], [1.42, 0.95, 12.43], [6.12, 6.16, 2.47], [13.1, 11.66, 1.08]], "Sb": [[3.37, 12.95, 13.04], [0.0, 8.22, 3.67], [10.94, 6.69, 9.73], [3.38, 5.67, 2.44], [10.82, 8.32, 13.03], [2.51, 11.22, 4.83], [11.13, 0.45, 1.08], [13.85, 3.67, 1.65], [11.97, 8.77, 7.97], [5.74, 4.82, 13.51], [12.63, 2.58, 4.04], [8.6, 7.45, 1.05], [3.19, 6.38, 12.97], [2.87, 8.1, 3.81], [5.62, 3.91, 7.36], [2.48, 3.39, 13.03], [7.22, 4.71, 4.52], [3.89, 6.15, 6.46]], "Se": [[2.49, 10.45, 11.25], [6.34, 12.61, 5.13], [1.94, 0.57, 9.99], [9.57, 3.27, 6.92], [9.62, 5.01, 1.23], [9.69, 0.06, 5.07], [10.04, 8.13, 3.44], [5.25, 7.58, 9.74], [9.24, 9.45, 10.6], [5.27, 9.25, 6.39], [0.86, 9.59, 0.76], [13.58, 3.79, 11.29], [8.91, 10.14, 6.03], [7.03, 13.15, 1.34], [10.69, 10.41, 0.82], [6.29, 8.51, 3.27], [8.99, 6.79, 7.97], [1.16, 0.18, 2.01], [1.24, 11.67, 7.59], [4.1, 2.62, 1.07], [7.95, 2.58, 13.82], [12.96, 6.5, 5.59], [0.16, 7.54, 11.14], [7.34, 6.58, 12.32], [10.9, 1.68, 12.61], [12.4, 11.75, 3.43], [7.4, 0.87, 8.37], [12.85, 6.75, 0.04], [10.56, 12.31, 8.31], [12.76, 1.25, 7.37], [8.71, 3.78, 10.44], [6.29, 10.3, 12.85], [4.2, 11.21, 2.72]]}}, "density": {"method": "The volume that VASP's r²SCAN+rVV10 gave after the learned potential's quench.", "known_error": "It was about 4% under the measured density in 32 chalcogenide glasses and films.", "g_per_cm3": 5.22}, "thermal_conductivity": {"method": "Calculated by the harmonic theory of Allen and Feldman, in r²SCAN+rVV10 without spin, by our plane-wave PAW DFT code. That relaxed the cell's atoms again at its volume, to 0.003 eV/Å, and found its force constants by perturbation theory, at 300 eV and Γ. They were interpolated to 4×4×4 wavevectors. The long-ranged forces of the Born charges are left out in this cell, where the filled and empty levels at that k-point, which may be a defect's, lie within 0.5 eV, and the levels there are smeared by 0.05 eV. A mode's diffusivity sums its couplings to the others by the heat flux, and we gave that sum's delta function a Gaussian's standard deviation of 0.41 meV, which is four spacings of the lower half of the modes. The modes have Bose–Einstein statistics, and the structure is frozen at every temperature. Anharmonicity, the long free paths of sound waves, any electrons' heat and a film's interfaces are left out.", "known_error": "It usually reads low, and it failed its check on changes. For about 35 chalcogenide glasses and films at room temperature, it gave a median of about 0.75 of the measured value, and 0.6 to 1.15 for eight in ten. Most bulk selenides read about 0.7, as did Ge₂Sb₂Te₅, the best-measured film, while one laboratory's films and two Te-rich glasses mostly read high. It followed the changes among bulk Ge–Ga–Se glasses, but among like tellurides it did worse than assuming none. Other temperatures are unchecked, and many such glasses soften or crystallise below 600 K.", "at_300_k_w_per_m_k": 0.212, "along_x_y_and_z_at_300_k_w_per_m_k": [0.209, 0.227, 0.2], "by_temperature_w_per_m_k": {"100 K": 0.19, "150 K": 0.203, "200 K": 0.208, "250 K": 0.211, "300 K": 0.212, "400 K": 0.213, "500 K": 0.214, "600 K": 0.215}}, "run_times": ["r²SCAN+rVV10 relaxation, perturbation theory and Allen–Feldman sums in our DFT code (100 atoms): 641 s on 16 vCPUs (AMD EPYC)."]}